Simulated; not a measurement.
{"step": "TaI5* + AlCl3* → AlCl3I* + TaI4*", "face": "Al₃Ta(110)", "about": "Part of a network of reactions for the thermal atomic layer deposition of Al3Ta on itself. The slab was cut from the crystal at rev-vdW-DF2's lattice (a = 3.846, c = 8.550 Å), and is 8.1 Å thick, with its lowest 57% of atoms held and Al outermost. In rev-vdW-DF2 it had the lowest surface energy of 23 endings of 9 low-index faces that aren't polar, each in its smallest cell, at chemical potentials midway between those of the film's equilibria with its two neighbouring solids. In rev-vdW-DF2's tests of this slab with Cl, CO and an adatom, a finer k-mesh than the energies' moved an energy of adsorption by up to 0.01 eV (0.7%), a wider cell (where the site was the same) by 0.01 eV (0.6%), and more held layers by 0.04 eV (2.3%), where the percentages are of those energies' mean size.", "method": "Plane-wave PAW DFT in our DFT code. rev-vdW-DF2 made the structures and vibrations, from starts that learned potentials proposed, and r²SCAN+rVV10, optB88-vdW and RPBE are single points on those structures. optB88-vdW is close kin to rev-vdW-DF2, so their agreement shows little, and RPBE has no dispersion, so it binds large fragments too weakly. A star marks what is adsorbed. Each fragment is alone in its cell on a clean face, where a film that grows is crowded and rough. Energies are electronic, with no zero-point energy unless they say so. The slab is Al88Ta24, with its lowest 64 atoms held, in a cell of 1.86 nm² by 25 Å, with a dipole correction. Its k-mesh is 2×2 shifted for structures and 3×3 shifted for energies, which are extrapolated from a Gaussian smearing of 0.2 eV. Each energy had a search for lower electronic states. rev-vdW-DF2's also tested for a magnet, and the other methods have spin only where it found one. Wavenumbers are with the slab held still, so by the reduced mass the stretch of a bond to one of its atoms is too low, by up to about half where that atom is much the lighter. Reactants and products are each at their lowest found, and apart, from runs that aren't among those timed here. For a metal complex that any cycle doses, a whole silane, H2, O2, O3 and N2O, that is only among the forms in which it lands from the gas. Atoms count as bonded within 1.22 times the sum of their covalent radii plus 0.1 Å, and hollows of different stacking aren't told apart.", "search": "The learned potential PET-MAD began 18 scans and 40 guesses with the bonds half made, and refined the lowest, which it also tried at 24 other places. Another learned potential climbed from 32 copies of the lowest tops. DFT tried 1 of the lowest paths, and a lower one may exist. Moves between sites and conformers are taken to be faster than the step. One calculator jumped between all these structures, which is the likely cause of any warning on its trajectory's energy.", "known_errors": ["Against 15 barriers of small molecules on Ru, Rh, Ir and NiAl, derived from measurements (three are those of functionals that match molecular beams, one of them RPBE), the mean absolute error was 0.41 eV (46% of the mean size) in rev-vdW-DF2, 0.50 (55%) in r²SCAN+rVV10, 0.35 (39%) in optB88-vdW and 0.16 (18%) in RPBE. On average rev-vdW-DF2 put the 7 from the gas 0.56 eV (77%) too low, the 5 splittings on the surface 0.29 eV (31%) too low and the 3 recombinations 0.28 eV (22%) too high. In rev-vdW-DF2, 29 differences between them of over 0.2 eV (0.87 on average) were 58% off, and 86% had the right sign. So rev-vdW-DF2 missed our pass mark (0.2 eV and 25%, with differences under 50% off and 85% right in sign). RPBE met it. Trends between faces are barely tested. No measured case had a halogen, a precursor or a large ligand, or was on Mo or a silicide.", "In all 26 whole reactions that were checked against tabulated enthalpies (of metal halides, carbonyls and RuO₄), all four methods put the way from the gaseous precursor to the film too far uphill, by a mean 1.6 to 1.9 eV a molecule (47% to 57% of the mean size). Their spread doesn't show this error, and how it's shared among the steps is unknown.", "A random 162 steps were searched again on PET-MAD alone, about three times as hard and from another seed. In rev-vdW-DF2 its top was over 0.1 eV lower (about 14% of a typical barrier) in 24, and that much higher in 11. Only 10 of the lower ones were converged saddles that lead to the products, and those were at most 0.5 eV lower.", "As a test of the program alone, VASP made r²SCAN+rVV10 single points on the same structures for 1099 steps of smaller fragments without spin. Its barriers differed from our DFT code's by a mean 0.004 eV (0.6% of their mean size), and by at most 0.03."], "outcome": "The top is a saddle that was converged on DFT's forces, with a negative curvature along its mode. DFT relaxations from its two sides gave the structures before and after it. Those could stop at 0.05 eV/Å, so either may be a shelf and no true minimum.", "top_above_the_reactants_eV": {"rev-vdW-DF2": 0.54, "r²SCAN+rVV10": 0.68, "optB88-vdW": 0.6, "RPBE": 0.95, "range": "0.41 eV, 59% of their mean size (0.14 eV without RPBE)"}, "reaction_energy_eV": {"rev-vdW-DF2": -1.01, "r²SCAN+rVV10": -0.83, "optB88-vdW": -0.94, "RPBE": -0.81, "range": "0.20 eV, 22% of their mean size (0.18 eV without RPBE)", "signs": "agree"}, "rates": {"about": "By transition-state theory, at kT/h over the highest in free energy of the top and the two sides, with no tunnelling, diffusion or count of equivalent paths. Where two fragments meet, a constant is per site, and is to be multiplied by both coverages. The adsorbate's atoms vibrate harmonically on a rigid slab, with imaginary modes and those under 50 cm⁻¹ raised to that, which understates the entropy of what is loosely bound.", "°C": [200, 300, 400], "forward": {"rev-vdW-DF2_zero_point_change_to_the_top_eV": -0.01, "rev-vdW-DF2_prefactor_over_the_top_at_300_°C_per_s": "7.5e+11", "log10_rate_constant_per_s": {"rev-vdW-DF2": [6.2, 7.2, 7.9], "r²SCAN+rVV10": [4.7, 6.0, 6.9], "optB88-vdW": [5.6, 6.7, 7.5], "RPBE": [1.9, 3.6, 4.9], "range": [4.3, 3.6, 3.0], "range_without_RPBE": [1.5, 1.2, 1.0]}}, "backward": {"rev-vdW-DF2_zero_point_change_to_the_top_eV": 0.0, "rev-vdW-DF2_prefactor_over_the_top_at_300_°C_per_s": "1.0e+12", "log10_rate_constant_per_s": {"rev-vdW-DF2": [-4.5, -1.6, 0.4], "r²SCAN+rVV10": [-4.1, -1.3, 0.7], "optB88-vdW": [-4.4, -1.5, 0.5], "RPBE": [-6.6, -3.4, -1.1], "range": [2.5, 2.1, 1.8], "range_without_RPBE": [0.4, 0.3, 0.3]}}}, "in_rev-vdW-DF2": {"apart": {"TaI5*": "Ta to 3 Al and 1 Ta; I to 2 Al (×2); I to 1 Al (×2)", "AlCl3*": "Al to 4 Al and 1 Ta; Cl to 1 Al (×2)", "AlCl3I*": "Al to 4 Al and 1 Ta; Cl to 1 Al (×3); I to 1 Al", "TaI4*": "Ta to 4 Al and 1 Ta; I to 2 Al (×2); I to 1 Al (×2)"}, "along_the_path": {"before": {"eV_against_the_top_on_the_structures_mesh": -0.33, "parting_Ta1–I3_Å": 2.88, "forming_I3–Al7_Å": 3.79, "bonded": "Ta to 3 Al and 1 Ta; I to 1 Al (×2); I to 2 Al (×2); Al to 4 Al and 1 Ta; Cl to 1 Al (×2)"}, "top": {"eV_against_the_top_on_the_structures_mesh": 0.0, "parting_Ta1–I3_Å": 3.31, "forming_I3–Al7_Å": 2.97, "bonded": "Ta to 4 Al and 1 Ta; I to 1 Al (×2); I to 2 Al (×2); Al to 4 Al and 1 Ta; Cl to 1 Al (×3)"}, "after": {"eV_against_the_top_on_the_structures_mesh": -0.34, "parting_Ta1–I3_Å": 4.1, "forming_I3–Al7_Å": 2.62, "bonded": "Ta to 4 Al and 1 Ta; I to 1 Al (×2); I to 2 Al (×2); Al to 4 Al and 1 Ta; Cl to 2 Al; Cl to 1 Al (×2)"}}, "at_the_top": {"bonds_to_the_slab_Å": {"Ta1–Al(s)": [2.69, 2.97, 3.31, 3.36], "Ta1–Ta(s)": [2.93], "I3–Al(s)": [2.73], "I4–Al(s)": [2.77, 2.87], "I5–Al(s)": [2.73, 3.06], "I6–Al(s)": [2.64], "Al7–Ta(s)": [2.73], "Al7–Al(s)": [2.88, 2.96, 2.96, 2.99], "Cl8–Al(s)": [2.35], "Cl9–Al(s)": [2.36], "Cl10–Al(s)": [2.39]}, "own_bonds_Å": {"Ta1–I2": 3.04, "Ta1–I3": 3.31, "Ta1–I4": 3.02, "Ta1–I5": 2.98, "Ta1–I6": 2.91, "I3–Al7": 2.97, "Al7–Cl8": 2.45, "Al7–Cl9": 2.44, "Al7–Cl10": 2.36}, "bader_charge_e": -3.35, "bader_charges_e": {"Ta1": 0.63, "I2": -0.47, "I3": -0.63, "I4": -0.6, "I5": -0.54, "I6": -0.58, "Al7": 1.41, "Cl8": -0.86, "Cl9": -0.86, "Cl10": -0.85}, "work_function_eV": {"clean": 4.01, "with_it": 4.88}, "d_band_centre_of_the_bonded_atoms_when_clean_eV": 0.47, "largest_move_of_a_slab_atom_Å": 0.19, "wavenumbers_cm-1": "59i 16 25 33 37 48 61 62 67 71 78 80 80 102 107 116 116 121 122 123 138 142 154 172 176 197 202 256 279 316", "structure_Å": "Ta1 0.00 0.00 1.66; I2 -0.01 -0.17 4.69; I3 -3.01 -0.77 2.78; I4 0.36 -2.88 2.47; I5 2.83 -0.11 2.58; I6 -0.86 2.58 2.68; Al7 -5.64 -1.33 1.51; Cl8 -5.18 -3.59 2.34; Cl9 -5.95 0.95 2.33; Cl10 -7.77 -1.79 2.41; Ta(s) -0.74 0.30 -1.16; Al(s) 1.44 -1.35 -1.06; Al(s) -0.52 2.86 0.07; Al(s) -1.03 -2.26 0.03; Al(s) 1.75 1.31 0.09; Al(s) -3.16 -0.50 0.07; Al(s) 1.20 -3.90 0.03; Al(s) 3.78 -0.50 0.05; Ta(s) -5.54 -1.34 -1.22; Al(s) -5.33 1.25 0.08; Al(s) -5.74 -3.92 0.08; Al(s) -7.98 -2.19 0.06"}}, "notes": ["Whatever has over nine atoms other than H is in a wider cell than the rest. Each energy is taken against its own cell's clean slab.", "Past the top further bonds part, to give TaI4* + AlCl2I* + Cl*, so the path doesn't end at the equation's products, and any backward rate follows only from detailed balance."], "run_times": ["a search for a fragment's poses with the learned potential PET-MAD (118 atoms): 896 s on 16 vCPUs (AMD EPYC).", "a search for a step's saddles with the learned potential PET-MAD (122 atoms): 2,931 s on 16 vCPUs (Intel Xeon).", "rev-vdW-DF2 search for a saddle and its ends in our DFT code, with the learned potential PET-MAD choosing the steps (122 atoms): 1,805 s on 16 vCPUs (AMD EPYC).", "rev-vdW-DF2 relaxation of a slab in our DFT code (112 atoms): 74 s on 16 vCPUs (AMD EPYC).", "rev-vdW-DF2 single point on a slab in our DFT code, with a search for lower electronic states, 3 runs (112 to 122 atoms): 47 to 1,240 s each on 16 vCPUs (AMD EPYC, Intel Xeon).", "r²SCAN+rVV10 single point on a slab in our DFT code, with a search for lower electronic states, 2 runs (112 to 122 atoms): 154 to 1,045 s each on 16 vCPUs (AMD EPYC, Intel Xeon).", "optB88-vdW single point on a slab in our DFT code, with a search for lower electronic states, 2 runs (112 to 122 atoms): 84 to 148 s each on 16 vCPUs (AMD EPYC, Intel Xeon).", "RPBE single point on a slab in our DFT code, with a search for lower electronic states, 2 runs (112 to 122 atoms): 47 to 215 s each on 16 vCPUs (AMD EPYC, Intel Xeon).", "searches for saddles and their ends with a learned potential, and not DFT (122 atoms): 31 s on one shared H100.", "rev-vdW-DF2 force constants of an adsorbate by finite differences in our DFT code, 2 runs (122 atoms): 1,678 to 2,491 s each on 16 vCPUs (Intel Xeon)."]}